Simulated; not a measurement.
{"fragment": "AlCl2", "formula": "AlCl2", "covered_by": "AlCl*, 5 in the cell, or 4.8 a nm²", "face": "Ir(111)", "about": "Part of a network of reactions for the thermal atomic layer deposition of Ir on itself. The slab was cut from the crystal at rev-vdW-DF2's lattice (a = 3.859 Å), and is 11.1 Å thick, with its lowest 67% of atoms held. In rev-vdW-DF2's tests of this slab with Cl, CO and an adatom, a finer k-mesh than the energies' moved an energy of adsorption by up to 0.02 eV (1.0%), a wider cell (where the site was the same) by 0.05 eV (2.3%), and more held layers by 0.06 eV (2.9%), where the percentages are of those energies' mean size.", "method": "Plane-wave PAW DFT in our DFT code. rev-vdW-DF2 made the structures and vibrations, from starts that learned potentials proposed, and r²SCAN+rVV10, optB88-vdW and RPBE are single points on those structures. optB88-vdW is close kin to rev-vdW-DF2, so their agreement shows little. RPBE has no dispersion, so it binds large fragments too weakly, to the slab and to each other. A star marks what is adsorbed. Energies are electronic, with no zero-point energy unless they say so. PET-MAD ran with D3 dispersion. The slab is Ir96, with its lowest 64 atoms held, in a cell of 1.03 nm² by 27.5 Å, with a dipole correction. Its k-mesh is 2×2 shifted for structures and 3×3 shifted for energies, which are extrapolated from a Gaussian smearing of 0.2 eV. Each energy had a search for lower electronic states. rev-vdW-DF2's also tested for a magnet, and the other methods have spin only where it found one. In a bond or a structure the slab's atoms are marked (s) and the layer's (l), and z is from the slab's highest atom under the layer alone. Atoms count as bonded within 1.22 times the sum of their covalent radii plus 0.1 Å, and hollows of different stacking aren't told apart. Wavenumbers are with the slab held still, so by the reduced mass the stretch of a bond to one of its atoms is too low, by up to about half where that atom is much the lighter. The layer is held still too, so the stretch of a heavy atom's bond to one of its light atoms can be several times too low. The layer's copies are spectators, and whatever the equation names is added to them. Every structure has that same count, which stay whole on the slab but are arranged anew, and its energy is taken against the layer alone, as its own search arranged it, which needn't be the lowest way. What is added can squeeze the spectators into the rest of a small cell, which can cost more than on a wide face at this coverage. Only a metal atom that is added, bare or in a complex, may bond to spectators, and not if one of its ligands is their like. Any other bond to one counts as another species, and so as another step. Whether such a layer would form, or last at a process's temperature, isn't tested here.", "the_layer_alone_in_rev-vdW-DF2": {"copies_by_their_bonds": {"Al to 3 Ir": 5}, "contacts_of_bonding_length_between_copies": {"Al–Al": 4, "Al–Cl": 4}}, "known_errors": ["Against 9 binding energies of H, O and small molecules on Ru, Rh and Ir, derived from measurements, the mean absolute error was 0.33 eV (29% of the mean size) in rev-vdW-DF2, 0.49 (43%) in r²SCAN+rVV10, 0.33 (29%) in optB88-vdW and 0.29 (25%) in RPBE. In rev-vdW-DF2, all of them were too strong. RPBE's error is mostly that of NH₃ and two alkanes, which it binds too weakly or not at all. In rev-vdW-DF2, 7 differences between them of over 0.2 eV (0.61 on average) were 25% off, and 100% had the right sign. So rev-vdW-DF2 missed our pass mark (0.2 eV and 25%, with differences under 50% off and 85% right in sign). Trends between faces are barely tested. No measured case had a halogen, a precursor or a large ligand, or was on Mo or a compound.", "In all 26 whole reactions that were checked against tabulated enthalpies (of metal halides, carbonyls and RuO₄), all four methods put the way from the gaseous precursor to the film too far uphill, by a mean 1.6 to 1.9 eV a molecule (47% to 57% of the mean size). Their spread doesn't show this error, and how it's shared among the steps is unknown.", "That check is of clean faces. Among spectators only two values were checked, water's binding among O on Ru and CO's barrier to burning among O on Rh (with 0.44 of a layer, against the measured 0.5), and the mean absolute error was 0.18 eV (20% of the mean size) in rev-vdW-DF2, 0.33 (37%) in r²SCAN+rVV10, 0.18 (21%) in optB88-vdW and 0.27 (30%) in RPBE. These are too few for a pass.", "A lower arrangement may exist. A fragment that is no step's reactant has seldom had such a start.", "Of 161 random states and tops on covered faces, a search twice as long from another seed found one lower by over 0.1 eV for 29 (18%), by 1.12 eV at most, and only a higher one for 25. It found one for 1 of the 2 that had none.", "In 14 random cases with no spin in the narrower cells, VASP's r²SCAN+rVV10 gave the saddles' heights over their two ends within 0.008 eV of this program's on average (1.0% of their mean size), and 0.04 eV at worst."], "search": "The learned potential PET-MAD relaxed 72 starts, and then 32 changes to the lowest. Some were set aside, as it bonded to a spectator (22 starts); a spectator broke up (1 start). Another learned potential relaxed the lowest again. DFT relaxed 5 of the proposed structures.", "reaction": "Al(solid) + 2 HCl(g) → AlCl2* + H2(g)", "its_energy_eV": {"covered": {"rev-vdW-DF2": -4.27, "r²SCAN+rVV10": -4.57, "optB88-vdW": -4.57, "RPBE": -3.19, "range": "1.38 eV, 33% of their mean size (0.30 eV without RPBE)", "signs": "agree"}, "clean": {"rev-vdW-DF2": -4.17, "r²SCAN+rVV10": -4.54, "optB88-vdW": -4.36, "RPBE": -3.31}}, "rise_from_the_clean_face_eV": {"rev-vdW-DF2": -0.11, "r²SCAN+rVV10": -0.03, "optB88-vdW": -0.2, "RPBE": 0.12, "range": "0.32 eV, 278% of their mean size (0.17 eV without RPBE)", "signs": "differ, but only by RPBE's"}, "in_rev-vdW-DF2": {"bonded": "Al to 2 Ir", "bonded_on_the_clean_face": "Al to 3 Ir; Cl to 1 Ir", "bonds_to_the_slab_Å": {"Al1–Ir(s)": [2.49, 2.51]}, "own_bonds_Å": {"Al1–Cl2": 2.16, "Al1–Cl3": 2.18}, "bader_charge_e": 0.61, "bader_charges_e": {"Al1": 2.19, "Cl2": -0.79, "Cl3": -0.79}, "work_function_eV": {"the_layer_alone": 5.12, "with_it": 5.48}, "wavenumbers_cm-1": "34 49 62 76 106 168 224 435 459", "to_the_nearest_spectators_Å": ["Cl3–Al(l) 3.46", "Cl2–Al(l) 3.66", "Cl3–Cl(l) 3.67"], "structure_Å": "Al1 0.00 0.00 1.94; Cl2 0.04 -1.72 3.25; Cl3 0.09 1.83 3.13; Ir(s) -1.42 -0.04 -0.13; Ir(s) 1.37 -0.04 -0.14; Al(l) 2.54 3.93 1.88; Al(l) 2.57 -3.96 1.84; Cl(l) 1.46 5.21 3.51"}, "run_times": ["a search for a fragment's layers with the learned potential PET-MAD (128 atoms): 3,060 s on 16 vCPUs (AMD EPYC).", "anneals by molecular dynamics, and relaxations with a learned potential, and not DFT (106 atoms): 106 s on one shared H100.", "relaxations with a learned potential, and not DFT, 2 runs (106 to 109 atoms): 1 s each on one shared H100.", "rev-vdW-DF2 relaxation of a slab in our DFT code, 9 runs (106 to 109 atoms): 88 to 373 s each on 16 vCPUs (AMD EPYC, Intel Xeon).", "rev-vdW-DF2 single point on a slab in our DFT code, with a search for lower electronic states, 5 runs (106 to 109 atoms): 88 to 735 s each on 16 vCPUs (AMD EPYC, Intel Xeon).", "a search for a fragment's poses with the learned potential PET-MAD (99 atoms): 816 s on 16 vCPUs (Intel Xeon).", "a search for a fragment's poses among spectators with the learned potential PET-MAD (109 atoms): 406 s on 16 vCPUs (AMD EPYC).", "r²SCAN+rVV10 single point on a slab in our DFT code, with a search for lower electronic states, 2 runs (106 to 109 atoms): 305 to 352 s each on 16 vCPUs (AMD EPYC, Intel Xeon).", "optB88-vdW single point on a slab in our DFT code, with a search for lower electronic states, 2 runs (106 to 109 atoms): 92 to 103 s each on 16 vCPUs (AMD EPYC).", "RPBE single point on a slab in our DFT code, with a search for lower electronic states, 2 runs (106 to 109 atoms): 74 to 90 s each on 16 vCPUs (AMD EPYC, Intel Xeon).", "rev-vdW-DF2 force constants of an adsorbate by finite differences in our DFT code (109 atoms): 847 s on 16 vCPUs (Intel Xeon)."]}